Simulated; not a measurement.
{"formula": "ZnNi4O5", "space_group": "Immm", "property": "lattice thermal conductivity", "of": {"temperature_K": 600}, "method": {"name": "the phonons' Boltzmann equation with three-phonon, four-phonon and isotope scattering but none by spins, and wave-like tunnelling between branches, on forces from r²SCAN+U", "program": "The DFT code, phono3py 4.13 and FourPhonon 1.3, with our own scripts for the force constants", "known_error": "In our test of r²SCAN near 300 K on 7 crystals with such strongly damped phonons, it was typically a factor of 1.4 from the measured value, and mostly too low. None of those was a metal or a magnet, or held hydrogen."}, "notes": ["The crystal is taken as perfectly ordered, and any mixing of its elements on one kind of site, as in a solid solution, would usually lower the conductivity, and greatly if their masses differ widely.", "The conductivity is a mean over directions, for the perfect lattice as it is at 0 K, whether or not that survives to this temperature.", "The force constants were fitted to the forces in 64 randomly displaced supercells, with Born charges found by perturbation theory with PBEsol+U, on the crystal as relaxed in that, with a U of 6.2 eV on Ni.", "The strongest bonds set the cubic forces' share, which says little of a loosely held atom.", "The carriers' medians are weighted by the heat that each mode carries, and that of the free path needn't be the product of the other two. These medians follow whichever modes still carry the heat, so more scattering can raise them.", "Branches are counted from the lowest at each wavevector.", "The phonons' mesh has 990 wavevectors, and a listed mode's share of the heat is that of all its equivalent wavevectors together. The modes nearest Γ also stand for the longer waves that the mesh misses, so their shares, and those of the lowest frequencies, depend on the mesh. The four-phonon rates are sampled at random, so the lifetime and share of a mode that is scattered mostly that way can be far off.", "Tunnelling between branches is in the conductivity, and is left out of the shares of the heat and of the medians.", "The grains' walls are taken to scatter every phonon. The values by axis within one grain have the bulk crystal's tunnelling.", "An element's sites are numbered in the order in which the structure lists them.", "The heat capacity and the diffusivity too are the vibrations' alone.", "Wavevectors q are in the reciprocal axes of the conventional cell.", "The remaining notes are on the crystal's structure and ground state.", "In our tests on oxides of divalent Mn or Ni, the gap in r²SCAN with a U was mostly too narrow, by up to 1.8 eV.", "r²SCAN+U can choose the wrong magnetic order, or give one to a crystal that really has none."], "caution": "Some of these results are doubtful; see the notes after them.", "values": {"conductivity_W_per_m_K": 10, "conductivity_by_axis_W_per_m_K": {"a": 11, "b": 10, "c": 9.4}, "isotopically_pure_conductivity_W_per_m_K": 10, "conductivity_in_100_nm_grains_W_per_m_K": 5.9, "conductivity_by_axis_within_one_100_nm_grain_W_per_m_K": {"a": 6.5, "b": 5.9, "c": 5.1}, "frequency_below_which_heat_is_carried_in_100_nm_grains_cm-1": {"50%": 114, "90%": 279}, "percent_of_heat_by_the_lowest_three_branches_in_100_nm_grains": 60, "lattice_thermal_diffusivity_mm2_per_s": 2.4, "isochoric_heat_capacity_MJ_per_m3_K": 4.24, "heat_carriers": {"median_free_path_nm": 93, "median_speed_km_per_s": 3.6, "median_lifetime_ps": 16, "percent_of_heat_capacity_that_carries_half_the_heat": 0.25}, "frequency_below_which_heat_is_carried_cm-1": {"50%": 70, "90%": 232}, "percent_of_heat_by_frequency_cm-1": {"0 to 50": 34, "50 to 100": 32, "100 to 150": 14, "150 to 200": 5, "200 to 250": 6, "250 to 300": 4, "over 300": 4}, "percent_of_heat_by_branch": {"1": 46, "2": 16, "3": 16, "4": 3, "5": 2, "6": 1, "7 to 30": 16}, "modes_that_carry_the_most_heat": [{"branch": 1, "at": "q = (0, 0, 1/3)", "equivalent_wavevectors": 2, "frequency_cm-1": 28, "speed_km_per_s": 3.7, "lifetime_ps": 230, "percent_of_heat": 5.7}, {"branch": 1, "at": "q = (1/15, 0, 0)", "equivalent_wavevectors": 2, "frequency_cm-1": 27, "speed_km_per_s": 3.7, "lifetime_ps": 230, "percent_of_heat": 5.6}, {"branch": 1, "at": "q = (1/15, 0, 1/3)", "equivalent_wavevectors": 4, "frequency_cm-1": 39, "speed_km_per_s": 3.6, "lifetime_ps": 130, "percent_of_heat": 5.1}, {"branch": 1, "at": "q = (0, 1/11, 0)", "equivalent_wavevectors": 2, "frequency_cm-1": 26, "speed_km_per_s": 3.6, "lifetime_ps": 210, "percent_of_heat": 4.6}, {"branch": 2, "at": "q = (0, 1/11, 0)", "equivalent_wavevectors": 2, "frequency_cm-1": 26, "speed_km_per_s": 3.6, "lifetime_ps": 200, "percent_of_heat": 4.6}, {"branch": 1, "at": "q = (1/15, 1/11, 1/3)", "equivalent_wavevectors": 8, "frequency_cm-1": 47, "speed_km_per_s": 3.6, "lifetime_ps": 55, "percent_of_heat": 3.9}, {"branch": 2, "at": "q = (1/15, 0, 1/3)", "equivalent_wavevectors": 4, "frequency_cm-1": 39, "speed_km_per_s": 3.6, "lifetime_ps": 69, "percent_of_heat": 2.8}, {"branch": 3, "at": "q = (0, 1/11, 1/3)", "equivalent_wavevectors": 4, "frequency_cm-1": 71, "speed_km_per_s": 6.8, "lifetime_ps": 17, "percent_of_heat": 2.4}], "heat_capacity_weighted_anharmonic_linewidth_percent_of_frequency": 5.1, "cubic_forces_at_classical_thermal_displacements_percent_of_harmonic": 25, "four_phonon_percent_of_heat_carrying_phonons_scattering": 16, "tunnelling_percent_of_conductivity": 8}, "structure": {"cell": {"a": 2.974, "b": 4.195, "c": 14.848}, "sites": [["Zn", "2a", 0, 0, 0], ["Ni", "4i", 0, 0, 0.2008], ["Ni", "4i", 0, 0, 0.3994], ["O", "2d", 0.5, 0, 0.5], ["O", "4j", 0.5, 0, 0.102], ["O", "4j", 0.5, 0, 0.3003]], "relaxed_in": "r²SCAN+U (U = 2.4 eV on Ni)", "starting_structure": "a calculated one from the Materials Project"}, "ground_state": {"method": "r²SCAN+U", "program": "dft", "energy_above_hull_meV_per_atom": 24, "magnetic_order": "antiferromagnetic"}, "notes_on_the_results": {"notes": ["The forces are those of the antiferromagnetic state that was calculated, at 0 K. Its spins then have less symmetry than the crystal, so the fit averages the force constants over their domains, and misses the harmonic forces by 1.4%. Heat that the spins carry is left out, and so is their scattering of phonons. That scattering would lower the lattice's part, above all where the spins are disordered. In our test at 300 K, MnF₂, MnO and MnTe, and NiO and Fe₂O₃ with a U, came out at 0.7 to 1.4 times their measured conductivities, but Cr₂O₃ at 3.4 times.", "The conductivity would be 20% higher without four-phonon scattering, and unchanged in the relaxation-time approximation.", "Our own correction for the longest sound waves, which phono3py's mesh samples poorly, gives 16% of the conductivity.", "Tunnelling isn't calculated again for the mean values without four-phonon scattering, with one isotope of each element and in grains, but is held at 0.82 W/(m K).", "By the fitted force constants, the lowest optical mode at Γ is 139 cm⁻¹, moving the atoms mostly along a, with 80% of its kinetic energy on Zn and 17% on Ni (12% on Ni1); and the lowest mode of the waves that double the cell, at the zone-boundary point q = (0, 0, 1), is 80 cm⁻¹, moving the atoms mostly along b, with 43% of its kinetic energy on Ni (38% on Ni2), 39% on Zn and 18% on O.", "At 600 K its phonons are strongly damped. Heat then also shifts their frequencies, which is left out, and can change the value by a third or more.", "A separate calculation of its harmonic spectrum, by frozen waves, found no imaginary mode at its own wavevectors."]}, "run_times": {"this_property": ["Drawing of randomly displaced supercells: 2 s on 4 vCPUs (Intel Xeon).", "r²SCAN+U single point, 68 runs (spin-polarised): from 19 s (80 atoms, 4 k-points) to 2.0 min (100 atoms, 10 k-points) on 16 vCPUs, summing to 51 min.", "PBEsol+U single point (20 atoms, 60 k-points, spin-polarised): 19 s on 4 vCPUs (AMD EPYC).", "PBEsol+U single point (20 atoms, 225 k-points, spin-polarised): 15 s on 16 vCPUs (AMD EPYC).", "PBEsol+U relaxation (20 atoms, 60 k-points, spin-polarised, 5 steps): 10 s on 16 vCPUs (AMD EPYC).", "PBEsol+U single point with band energies, 2 runs (20 atoms, 225 k-points, spin-polarised): 14 s (bands at 10 k-points) and 41 s (bands at 114 k-points) on 16 vCPUs.", "PBEsol+U DFPT permittivity and Born charges with their ground state (20 atoms, 96 k-points, spin-polarised): 24 min on 32 vCPUs (Intel Xeon).", "phono3py and FourPhonon, phonon Boltzmann transport with three-phonon scattering and randomly sampled four-phonon processes, after a fit of force constants to given forces (10 atoms, 990 three-phonon q-points): 4.5 min on 16 vCPUs (Intel Xeon).", "Together these used 28 vCPU-hours."]}}